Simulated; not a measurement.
{"formula": "YPt9In2", "space_group": "P4/mmm", "property": "orbital make-up of the electronic states", "method": {"name": "r²SCAN, with Löwdin's projections of the states", "program": "our DFT code", "known_error": "In our tests on 61 crystals, our DFT code and VASP agreed within 0.05 eV on a centre and 1 point on a share nine times in ten, but another choice of orbitals often changes a share by 10 to 60% of itself, and typically moves a centre by 0.1 eV, or by 0.3 for an early metal's d and 0.7 for a metal's p."}, "notes": ["Our DFT code projects the states on free atoms' orbitals, made orthogonal by Löwdin's method, and our own script averages over energy, so counts and shares are approximate.", "A shell's centre is the mean energy of the middle 80% of its filled states, over all its element's atoms, and its marks are the means around their 10% and 90% points. Its count includes its share of the bonds, so a formally empty shell has one too.", "Energies are from the Fermi level, and states are counted down to −12 eV, or −17 for Y 4d, In 5s and In 5p. A shell may have gaps between its marks, so its centre is a mean and needn't be a level. Weight in a distant band can pull a mark far out, and the centre too.", "Densities of states are of both spins, and are converged to about 5%, except beside narrow peaks and in dips. Those at the Fermi level are averaged over about 0.1 eV, so beside a steep edge they take in its tail.", "The rest of the states lies in shells that aren't named, such as most elements' outer s, or in no orbital, as between the atoms. Most metals' empty p shells aren't projected on, so their neighbours' counts and shares take in part of that weight.", "The d shell of Y is wide enough to take in part of the neighbours' states, so its weight in the filled states and at the Fermi level can be too high.", "These states are calculated without spin–orbit coupling, which would split In 5p and Pt 5d."], "values": {"filled_shells": {"Y 4d": {"electrons_per_atom": 2.2, "centre_eV": -3.28, "lower_mark_eV": -5.7, "upper_mark_eV": -0.7}, "Pt 5d": {"electrons_per_atom": 9.0, "centre_eV": -3.08, "lower_mark_eV": -5.3, "upper_mark_eV": -1.0}, "In 5s": {"electrons_per_atom": 1.2, "centre_eV": -6.2, "lower_mark_eV": -9.0, "upper_mark_eV": -0.6}, "In 5p": {"electrons_per_atom": 2.0, "centre_eV": -4.7, "lower_mark_eV": -7.4, "upper_mark_eV": -1.4}}, "states_at_the_fermi_level_per_eV_per_atom": 0.73, "mean_states_per_eV_per_atom_in_ranges_from_the_fermi_level": {"−1.5 to 0 eV": 0.92, "−0.3 to 0 eV": 0.84, "0 to 0.3 eV": 0.52, "0 to 1.5 eV": 0.23}, "shares_at_the_fermi_level_percent": {"Pt 5d": 86, "Y 4d": 2, "In 5p": 2, "In 5s": 2, "the rest": 7}, "states_at_the_fermi_level_per_eV_per_atom_of_its_element": {"Y 4d": 0.2, "Pt 5d": 0.84, "In 5s": 0.079, "In 5p": 0.093}}, "structure": {"cell": {"a": 4.049, "c": 12.085}, "sites": [["Y", "1a", 0, 0, 0], ["Pt", "1c", 0.5, 0.5, 0], ["Pt", "2e", 0, 0.5, 0.5], ["Pt", "2h", 0.5, 0.5, 0.3361], ["Pt", "4i", 0, 0.5, 0.172], ["In", "2g", 0, 0, 0.3369]], "relaxed_in": "r²SCAN", "starting_structure": "a calculated one from the Alexandria database"}, "ground_state": {"method": "r²SCAN", "program": "our DFT code", "energy_above_hull_meV_per_atom": 1, "magnetic_order": "none"}, "repeats": [{"of": "the analysis of the shells", "report": ["Our own script projected VASP's r²SCAN states of our DFT code's structure on free atoms' orbitals, made orthogonal by Löwdin's method, so counts and shares are approximate.", "Filled states per atom, of the shells that this analysis covers, with their centre, and in brackets their mean energies around the 10% and the 90% mark: Y 4d, 2.2 electrons at −3.27 eV (−5.66 to −0.70); Pt 5d, 9.0 electrons at −3.07 eV (−5.26 to −0.99); In 5s, 1.2 electrons at −6.11 eV (−9.01 to −0.57); In 5p, 2.0 electrons at −4.67 eV (−7.43 to −1.41).", "Energies are from the Fermi level, and states are counted down to −12 eV, or −17 for Y 4d, In 5s and In 5p. A shell may have gaps between its marks, and a little weight in a distant band can pull either one far out. The d shell of Y is wide enough to take in part of its neighbours' states, so its count can be too high."]}, {"of": "the analysis of the Fermi level", "report": ["Our own script projected VASP's r²SCAN states of our DFT code's structure on free atoms' orbitals, made orthogonal by Löwdin's method, so counts and shares are approximate.", "States at the Fermi level, per eV and per atom of each element: Y 4d 0.211, Pt 5d 0.867, In 5s 0.087 and In 5p 0.099. So the states there are 2% Y 4d, 86% Pt 5d, 2% In 5s, 2% In 5p and 7% in other orbitals.", "All the states, of both spins, per eV and atom: 0.755 at the Fermi level. Below it they average 0.845 over 0.3 eV and 0.925 over 1.5 eV, and above it 0.521 and 0.229.", "Within 1.5 eV of the Fermi level, and averaged over about 0.1 eV, that density is highest (1.39) at the lower end of that range. It is lowest (0.087) at +1.00 eV."]}], "notes_on_the_results": {"notes": ["Within 1.5 eV of the Fermi level the density of states, per eV and atom and averaged over about 0.1 eV, is highest (1.39) at the lower end of that range. Within 1.5 eV of the Fermi level it is lowest (0.086) at +1.00 eV."]}, "run_times": {"this_property": ["Our DFT code, r²SCAN single point with density of states (12 atoms, 243 k-points, 1,536-point k-mesh for the density of states): 23 s on 16 vCPUs (AMD EPYC)."]}}